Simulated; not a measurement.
{"formula": "Mg7Ag5In", "space_group": "Imm2", "property": "optical response and colour of a metal", "method": {"name": "r²SCAN", "program": "dft", "known_error": "In our tests on 21 metals, its reflectance near 633 nm missed the measured one by 4 percentage points in the median, but by 19 to 28 in copper, TiN and AuAl₂, and in an earlier test by 38 in VN."}, "notes": ["The spectrum is that of independent particles, without local fields or spin–orbit coupling. The free electrons' damping isn't calculated, but taken as 0.1 eV. The transitions between bands are smeared by 0.1 eV, and their lifetimes, which would smooth peaks and dips, are left out.", "A reflectance is a flat surface's at normal incidence, and the colour is that of its mirror reflection in daylight. They and ε are means over polarisations. The film is free-standing and has that mean ε, and the sunlight is AM1.5G. The sphere is far smaller than the wavelength, and a value for a range is a mean over photon energy.", "r²SCAN puts the filled d bands of Ag too high, so any transitions from them begin too low, in a true metal by some tenths of an eV.", "The lowest plasmon is taken as the first energy at which ε₁ rises through zero with an ε₂ under 2, or under 5 if that zero is sharp. The strongest peak of energy loss can lie far higher. Over 8 eV ε₁ often grazes zero, so the plasmon can be many eV wide, and another zero could have counted. Its energy hasn't been tested against measurement."], "values": {"unscreened_plasma_energy_of_free_electrons_eV": 4.27, "least_unscreened_plasma_energy_over_polarisations_eV": 3.96, "polarisation_of_plasmon_and_onset": "along c", "lowest_plasmon_eV": 9.49, "interband_onset_eV": null, "reflectance_percent": {"450 nm": 82, "550 nm": 85, "633 nm": 83, "650 nm": 83}, "permittivity_at_633_nm": {"ε1": -27, "ε2": 16}, "interband_ε2": {"0.5 eV": 175, "0.75 eV": 133, "1 eV": 77, "1.25 eV": 56, "1.5 eV": 31, "2 eV": 15, "3 eV": 4.6, "5 eV": 2.0}, "plasmonic_quality_−ε1/ε2_at_633_nm": 1.7, "colour_CIELAB": {"L*": 94, "a*": -1, "b*": 2, "C*": 2}, "sunlight_absorbed_by_an_opaque_piece_percent": 17, "daylight_through_a_10_nm_film_percent": 23, "width_of_hyperbolic_range_eV": 0.0, "absorption_of_a_small_sphere_in_water_um2_per_um3": {"400 to 700 nm": 10, "700 to 1350 nm": 1.7}, "mean_interband_ε2_from_800_to_2500_nm": 90}, "structure": {"cell": {"a": 5.543, "b": 9.661, "c": 9.731}, "sites": [["Mg", "2a", 0, 0, 0], ["Mg", "2a", 0, 0, 0.3592], ["Mg", "2b", 0, 0.5, 0.0364], ["Mg", "4d", 0, 0.3176, 0.7889], ["Mg", "4d", 0, 0.336, 0.3067], ["Ag", "2b", 0, 0.5, 0.5628], ["Ag", "8e", 0.2489, 0.2406, 0.5442], ["In", "2a", 0, 0, 0.6898]], "relaxed_in": "r²SCAN", "starting_structure": "a calculated one from the Alexandria database"}, "ground_state": {"method": "r²SCAN", "program": "dft", "energy_above_hull_meV_per_atom": 71, "magnetic_order": "none"}, "notes_on_the_results": {"notes": ["The free electrons' plasma energy is 4.27 eV (4.0 along a, 4.2 along b and 4.6 along c). The plasmon is given for light polarised along c, where the crystal conducts best. With the transitions between bands, the lowest plasmon lies at 9.49 eV, where that polarisation's ε₁ rises through zero and ε₂, with the free electrons' part, is 0.89.", "For light polarised along c, the ε₂ of the transitions between bands is already over 1 at 0.3 eV, the lowest energy that is looked at, so no onset is given. A clear window, in which it stays under 1 just above the plasmon, is looked for only where the plasmon lies under 5 eV.", "Between 0.5 and 5 eV, a small sphere of it in water absorbs with its most prominent peak at 4.73 eV, where its cross-section for each volume is 255 μm² per μm³ and ε is −3.2 + 1.8i for the polarisation that absorbs most. The sphere's plasmon needs ε₁ near −3.5 and a small ε₂.", "From 0.40 eV to 0.60 eV, ε₁ is negative for one polarisation and positive for another. But to count as hyperbolic it has to be larger in size than ε₂ in both, and no such range is 0.05 eV wide. Within that stretch it comes nearest at 0.50 eV, where ε is 12 + 159i along a, −17 + 204i along b and −9.7 + 204i along c."]}, "run_times": {"this_property": ["r²SCAN single point with independent-particle optics (13 atoms, 256 k-points, 128-point k-mesh for the optics, 165 bands, k·p interpolation between the k-points): 2.3 min on 4 vCPUs (AMD EPYC)."]}}